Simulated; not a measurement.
{"series": "Ru(Cp)* → Ru* + (Cp)* (Cp is cyclopentadienyl, C5H5), on the clean faces of conductors", "what_changes": "the face", "about": "These values are gathered from the members' own records, and the series may have further members that aren't given here. A pair of members is compared in the methods that have both. The methods disagree on it if two put it in opposite orders, each by more than any stated margin, and it's otherwise too close to tell if one is within that margin. Signs are counted likewise. A percentage is null where the mean size is within the margin. Agreement between methods doesn't show that they're right.", "quantities": [{"quantity": "the reaction's energy, in eV", "methods_and_checks": ["Plane-wave PAW DFT. rev-vdW-DF2 made the structures and vibrations, from starts that learned potentials proposed, and r²SCAN+rVV10, optB88-vdW and RPBE are single points on those structures. optB88-vdW is close kin to rev-vdW-DF2, so their agreement shows little, and RPBE has no dispersion, so it binds large fragments too weakly. A star marks what is adsorbed. Each fragment is alone in its cell on a clean face, where a film that grows is crowded and rough. Energies are electronic, with no zero-point energy unless they say so. Against 9 binding energies of H, O and small molecules on Ru, Rh and Ir, derived from measurements, the mean absolute error was 0.33 eV (29% of the mean size) in rev-vdW-DF2, 0.49 (43%) in r²SCAN+rVV10, 0.33 (29%) in optB88-vdW and 0.29 (25%) in RPBE. In rev-vdW-DF2, all of them were too strong. RPBE's error is mostly that of NH₃ and two alkanes, which it binds too weakly or not at all. In rev-vdW-DF2, 7 differences between them of over 0.2 eV (0.61 on average) were 25% off, and 100% had the right sign. So rev-vdW-DF2 missed our pass mark (0.2 eV and 25%, with differences under 50% off and 85% right in sign). Trends between faces are barely tested. No measured case had a halogen, a precursor or a large ligand, or was on Mo or a compound. In all 26 whole reactions that were checked against tabulated enthalpies (of metal halides, carbonyls and RuO₄), all four methods put the way from the gaseous precursor to the film too far uphill, by a mean 1.6 to 1.9 eV a molecule (47% to 57% of the mean size). Their spread doesn't show this error, and how it's shared among the steps is unknown."], "members": [{"member": "CsCl-type RuSi(110)", "rev-vdW-DF2": 1.6, "r²SCAN+rVV10": 1.57, "optB88-vdW": 1.63, "RPBE": 2.01}, {"member": "Ru(0001)", "rev-vdW-DF2": -0.05, "r²SCAN+rVV10": -0.04, "optB88-vdW": 0.06, "RPBE": 0.59}, {"member": "Ru(10-11)", "rev-vdW-DF2": -0.21, "r²SCAN+rVV10": -0.23, "optB88-vdW": -0.03, "RPBE": 0.5}, {"member": "Ru(10-15)", "note": "Ru(Cp)* has a ring that lies on the slab, and holds its Ru by only one carbon, so it's well on the way to splitting.", "rev-vdW-DF2": 0.29, "r²SCAN+rVV10": 0.33, "optB88-vdW": 0.31, "RPBE": 0.4}, {"member": "RuAl(100)", "r²SCAN+rVV10": 1.77, "optB88-vdW": 1.34, "RPBE": 1.42}, {"member": "RuAl(110)", "rev-vdW-DF2": 0.86, "optB88-vdW": 0.98, "RPBE": 1.33}]}, {"quantity": "the barrier, as the rise from the reactants to the highest of them, the top and the products, in eV", "methods_and_checks": ["Plane-wave PAW DFT. rev-vdW-DF2 made the structures and vibrations, from starts that learned potentials proposed, and r²SCAN+rVV10, optB88-vdW and RPBE are single points on those structures. optB88-vdW is close kin to rev-vdW-DF2, so their agreement shows little, and RPBE has no dispersion, so it binds large fragments too weakly. A star marks what is adsorbed. Each fragment is alone in its cell on a clean face, where a film that grows is crowded and rough. Energies are electronic, with no zero-point energy unless they say so. Against 15 barriers of small molecules on Ru, Rh, Ir and NiAl, derived from measurements (three are those of functionals that match molecular beams, one of them RPBE), the mean absolute error was 0.41 eV (46% of the mean size) in rev-vdW-DF2, 0.50 (55%) in r²SCAN+rVV10, 0.35 (39%) in optB88-vdW and 0.16 (18%) in RPBE. On average rev-vdW-DF2 put the 7 from the gas 0.56 eV (77%) too low, the 5 splittings on the surface 0.29 eV (31%) too low and the 3 recombinations 0.28 eV (22%) too high. In rev-vdW-DF2, 29 differences between them of over 0.2 eV (0.87 on average) were 58% off, and 86% had the right sign. So rev-vdW-DF2 missed our pass mark (0.2 eV and 25%, with differences under 50% off and 85% right in sign). RPBE met it. Trends between faces are barely tested. No measured case had a halogen, a precursor or a large ligand, or was on Mo or a silicide. In all 26 whole reactions that were checked against tabulated enthalpies (of metal halides, carbonyls and RuO₄), all four methods put the way from the gaseous precursor to the film too far uphill, by a mean 1.6 to 1.9 eV a molecule (47% to 57% of the mean size). Their spread doesn't show this error, and how it's shared among the steps is unknown."], "members": [{"member": "CsCl-type RuSi(110)", "rev-vdW-DF2": 1.92, "r²SCAN+rVV10": 1.93, "optB88-vdW": 1.86, "RPBE": 2.21}, {"member": "Ru(0001)", "r²SCAN+rVV10": 0.92, "optB88-vdW": 0.97, "RPBE": 1.57}, {"member": "Ru(10-11)", "note": "On a rigid slab the saddle has no imaginary mode, so its lowest one is left out of the rates. ", "optB88-vdW": 0.83, "RPBE": 1.37}, {"member": "Ru(10-15)", "note": "Ru(Cp)* has a ring that lies on the slab, and holds its Ru by only one carbon, so it's well on the way to splitting.", "rev-vdW-DF2": 1.04, "r²SCAN+rVV10": 1.13, "optB88-vdW": 1.05, "RPBE": 1.31}, {"member": "RuAl(100)", "note": "On the lowest proposed path DFT found no saddle, and its products relaxed straight back to the reactants. The path may rise further, so the barrier is a lower bound for it.", "r²SCAN+rVV10": 1.77, "optB88-vdW": 1.34, "RPBE": 1.42}, {"member": "RuAl(110)", "rev-vdW-DF2": 1.5, "r²SCAN+rVV10": 1.59, "optB88-vdW": 1.54, "RPBE": 2.0}]}]}